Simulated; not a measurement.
{"material": "amorphous Sc₀.₉Y₀.₁O₁.₅ on GaN", "family": "amorphous insulators on GaN and silicon carbide", "design": {"channel": "GaN", "host": "Sc", "guest": "Y", "share": 0.1, "nitrogen": 0}, "what": "one cell of amorphous Sc₀.₉Y₀.₁O₁.₅", "formula": "Sc38Y4O63", "method": "Quenched from the melt with the learned potential PET-MAD, which also gave the vibrations, and relaxed with its cell in r²SCAN (our DFT code). The gap with vibrations is from one snapshot, so its difference from the gap at rest is noisy. A gap is at Γ. It passes over one filled level for every 20 anions, and up to as many empty ones that are spread over fewer than ten atoms. Our DFT code is version 0.2.0, and VASP is version 6.6.1, in our patched build r10. PET-MAD gives forces in two ways, as the gradient of its energy and by a quicker direct prediction, which needn't agree with it. This cell was quenched with the gradient, and the glasses in the method's own check against measurements with the direct forces. The optical permittivity is from r²SCAN in VASP.", "check_against_measurements": {"summary": "Barriers for holes were compared with 18 photoemission values from three groups, mostly of simple oxides on GaN. A change of insulator within one group's values was 0.63 eV off, against 1.03 eV for predicting no change, but among the metal oxides alone it was hardly better than predicting no change. Barriers for electrons failed the same check (1.6 eV off, no better than no change), and oxynitrides, the interface's own dipole and the other properties are unchecked.", "properties": {"barrier for holes": {"bar": "missed, with an error in a change of 0.63 eV, where 0.5 was allowed and predicting no change gives 1.03", "least_change_taken_as_resolved": "0.65 eV"}}, "failed": {"barrier for electrons": "an error in a change of 1.63 eV, against a bar of 0.50 and 1.60 for predicting no change"}}, "known_limit": "Against 12 measured cases on GaN and SiC, ten of this method's conduction edges were within about 0.8 eV, as often high as low. MgO's was about 3 eV too low, and that of an oxide of Al and Ti 1.5 eV too high. So a change in the barrier for electrons between insulators was no better than predicting none.", "caveats": ["By our own rule, a cell is partly crystallised if its cations' strongest Bragg peak is over half a perfect crystal's. Glassy ones have 0.15 to 0.4 of it, and some lie between.", "The hybrid's gaps of these glasses can miss those of real films by about 2 eV either way. Silica's is 9.9 eV against a measured 8.9 (Afanas'ev and Stesmans, 2000), and MgO's barriers on GaN are 2.3 eV for holes and 0.1 for electrons, against a measured 1.2 and 2.8 (Supardan and colleagues, 2019)."], "quench_ps": 13.8, "partly_crystallised": false, "density_g_cm3": 3.861, "optical_permittivity_zz": 4.172, "gap_ev": {"r2scan": 4.402, "hse06": 5.603, "dielectric_dependent_pbe0": 6.266, "dielectric_dependent_pbe0_with_vibrations": 5.929}, "cations": {"Sc": {"anions_around": 5.895, "median_bond_angstrom": 2.11}, "Y": {"anions_around": 6.5, "median_bond_angstrom": 2.27}}, "largest_force_left_ev_angstrom": 0.016, "structure_from_learned_potential": {"lattice_angstrom": [[10.991, 0.0, 0.0], [0.0, 10.991, 0.0], [0.0, 0.0, 10.991]], "sites_fractional": [["O", 0.3268, 0.0596, 0.1515], ["Sc", 0.2711, 0.9995, 0.6565], ["Sc", 0.4526, 0.2984, 0.3271], ["Sc", 0.4862, 0.0532, 0.4734], ["Sc", 0.2061, 0.9445, 0.217], ["Sc", 0.8964, 0.1536, 0.1388], ["O", 0.9611, 0.6459, 0.5527], ["O", 0.6767, 0.6097, 0.4313], ["O", 0.6185, 0.6833, 0.7216], ["O", 0.195, 0.3881, 0.5011], ["O", 0.6469, 0.9443, 0.4048], ["O", 0.1589, 0.1453, 0.6352], ["Sc", 0.5029, 0.9901, 0.8132], ["Sc", 0.5025, 0.0914, 0.1041], ["O", 0.1071, 0.5683, 0.2307], ["Sc", 0.9629, 0.8173, 0.6467], ["Sc", 0.2791, 0.5266, 0.8586], ["Sc", 0.1927, 0.19, 0.1427], ["Sc", 0.7443, 0.1061, 0.913], ["Sc", 0.4663, 0.7408, 0.6393], ["O", 0.9443, 0.502, 0.9704], ["O", 0.3044, 0.7944, 0.2052], ["O", 0.1266, 0.6202, 0.7938], ["O", 0.3219, 0.6935, 0.9583], ["O", 0.8772, 0.015, 0.2733], ["Sc", 0.9743, 0.4516, 0.1545], ["Sc", 0.0317, 0.0099, 0.9171], ["O", 0.4427, 0.4481, 0.9311], ["O", 0.4108, 0.4617, 0.4369], ["Sc", 0.6765, 0.3169, 0.1326], ["O", 0.0877, 0.8521, 0.3522], ["O", 0.0071, 0.8551, 0.8226], ["Y", 0.4661, 0.7626, 0.0789], ["O", 0.5219, 0.1288, 0.3049], ["O", 0.6857, 0.1129, 0.1317], ["Sc", 0.8772, 0.3687, 0.8569], ["O", 0.0175, 0.1781, 0.8475], ["Sc", 0.765, 0.43, 0.3604], ["Sc", 0.679, 0.2893, 0.6447], ["O", 0.4934, 0.2814, 0.1127], ["O", 0.5382, 0.9567, 0.6252], ["O", 0.3998, 0.5768, 0.7089], ["O", 0.7528, 0.4036, 0.5365], ["Sc", 0.562, 0.5292, 0.8168], ["Sc", 0.005, 0.6573, 0.3664], ["O", 0.2546, 0.3739, 0.7505], ["O", 0.8567, 0.6921, 0.7715], ["O", 0.8333, 0.7589, 0.0116], ["O", 0.8679, 0.0087, 0.0107], ["Sc", 0.9304, 0.87, 0.133], ["Y", 0.0918, 0.5087, 0.6244], ["O", 0.8063, 0.2653, 0.9997], ["O", 0.6013, 0.7161, 0.2258], ["O", 0.1746, 0.6269, 0.4545], ["Y", 0.2086, 0.8051, 0.8352], ["Sc", 0.9747, 0.6716, 0.9109], ["O", 0.5083, 0.9304, 0.9948], ["Sc", 0.3542, 0.4098, 0.0921], ["Sc", 0.7352, 0.6465, 0.1193], ["O", 0.1611, 0.842, 0.6212], ["O", 0.9296, 0.4947, 0.3413], ["O", 0.7264, 0.4502, 0.784], ["Sc", 0.7198, 0.976, 0.599], ["O", 0.3878, 0.2236, 0.4923], ["O", 0.7839, 0.8061, 0.5533], ["O", 0.9712, 0.3732, 0.6974], ["O", 0.7924, 0.2625, 0.271], ["O", 0.9984, 0.195, 0.4724], ["O", 0.2078, 0.4909, 0.0227], ["O", 0.0773, 0.772, 0.0474], ["Sc", 0.9662, 0.1844, 0.6506], ["Sc", 0.2125, 0.6565, 0.1127], ["Sc", 0.706, 0.1014, 0.324], ["Sc", 0.2424, 0.4923, 0.3507], ["O", 0.4224, 0.7221, 0.4654], ["O", 0.3781, 0.8584, 0.7502], ["O", 0.1508, 0.096, 0.3206], ["O", 0.2807, 0.2488, 0.9802], ["O", 0.9221, 0.9967, 0.5894], ["O", 0.5905, 0.4139, 0.2882], ["O", 0.3202, 0.9711, 0.4806], ["O", 0.3699, 0.5569, 0.2094], ["O", 0.2783, 0.3225, 0.2534], ["Sc", 0.4419, 0.2682, 0.8667], ["Sc", 0.7182, 0.7816, 0.378], ["Sc", 0.5093, 0.5902, 0.3479], ["Sc", 0.7191, 0.7739, 0.8585], ["O", 0.6975, 0.9494, 0.8027], ["O", 0.7796, 0.4783, 0.1533], ["O", 0.6679, 0.1477, 0.5186], ["O", 0.0765, 0.0251, 0.1022], ["O", 0.5659, 0.1471, 0.9114], ["O", 0.3792, 0.1277, 0.7597], ["Sc", 0.2459, 0.7973, 0.4559], ["Sc", 0.3719, 0.3872, 0.6007], ["O", 0.198, 0.0068, 0.8452], ["O", 0.029, 0.2801, 0.1446], ["Sc", 0.1868, 0.2108, 0.4604], ["Y", 0.7728, 0.5915, 0.6147], ["Sc", 0.1968, 0.2024, 0.8164], ["Sc", 0.9986, 0.0234, 0.4088], ["O", 0.7933, 0.1912, 0.7487], ["O", 0.5168, 0.3503, 0.7121], ["O", 0.6152, 0.656, 0.9694], ["O", 0.858, 0.7446, 0.2568]]}, "structure_after_r2scan": {"lattice_angstrom": [[11.271, 0.124, 0.049], [0.124, 10.889, -0.296], [0.049, -0.296, 10.774]], "sites_fractional": [["O", 0.3217, 0.0436, 0.1352], ["Sc", 0.2639, 0.9942, 0.6544], ["Sc", 0.451, 0.2925, 0.3244], ["Sc", 0.4869, 0.0501, 0.476], ["Sc", 0.1954, 0.9403, 0.203], ["Sc", 0.9008, 0.1601, 0.1413], ["O", 0.9638, 0.6493, 0.5557], ["O", 0.6713, 0.606, 0.4393], ["O", 0.6194, 0.684, 0.7244], ["O", 0.1999, 0.3912, 0.5042], ["O", 0.6529, 0.9411, 0.3995], ["O", 0.1582, 0.147, 0.635], ["Sc", 0.5025, 0.9859, 0.8054], ["Sc", 0.4956, 0.089, 0.0979], ["O", 0.1056, 0.5639, 0.2305], ["Sc", 0.9668, 0.8236, 0.6459], ["Sc", 0.2866, 0.5315, 0.8578], ["Sc", 0.1924, 0.1868, 0.14], ["Sc", 0.7374, 0.1062, 0.9186], ["Sc", 0.4707, 0.7385, 0.636], ["O", 0.9359, 0.513, 0.9793], ["O", 0.2995, 0.792, 0.2279], ["O", 0.1309, 0.6214, 0.7979], ["O", 0.3201, 0.7016, 0.9656], ["O", 0.8766, 0.0188, 0.271], ["Sc", 0.9697, 0.4552, 0.1587], ["Sc", 0.0254, 0.0219, 0.9123], ["O", 0.446, 0.4483, 0.9336], ["O", 0.4083, 0.4603, 0.4336], ["Sc", 0.6711, 0.3141, 0.1358], ["O", 0.079, 0.8538, 0.3429], ["O", 0.0119, 0.855, 0.8268], ["Y", 0.466, 0.7633, 0.0862], ["O", 0.5175, 0.1147, 0.3009], ["O", 0.6767, 0.1112, 0.1226], ["Sc", 0.8754, 0.3685, 0.8627], ["O", 0.0197, 0.1941, 0.8501], ["Sc", 0.7642, 0.4315, 0.3623], ["Sc", 0.6863, 0.2925, 0.6482], ["O", 0.4902, 0.2791, 0.1228], ["O", 0.5443, 0.9395, 0.6196], ["O", 0.4046, 0.5759, 0.7086], ["O", 0.7631, 0.4007, 0.5394], ["Sc", 0.5643, 0.5305, 0.8194], ["Sc", 0.0064, 0.663, 0.3671], ["O", 0.2714, 0.3665, 0.7557], ["O", 0.8556, 0.6979, 0.7774], ["O", 0.8305, 0.7664, 0.0149], ["O", 0.8676, 0.0137, 0.0075], ["Sc", 0.9264, 0.8723, 0.1375], ["Y", 0.0879, 0.513, 0.6237], ["O", 0.8063, 0.2663, 0.005], ["O", 0.6015, 0.7071, 0.2275], ["O", 0.1739, 0.6326, 0.4533], ["Y", 0.209, 0.8096, 0.8368], ["Sc", 0.975, 0.6776, 0.9123], ["O", 0.5197, 0.919, 0.9872], ["Sc", 0.3523, 0.403, 0.0885], ["Sc", 0.7386, 0.6431, 0.1143], ["O", 0.1559, 0.8459, 0.617], ["O", 0.9246, 0.5012, 0.3435], ["O", 0.7262, 0.4497, 0.7896], ["Sc", 0.7218, 0.9767, 0.5985], ["O", 0.3872, 0.2221, 0.4907], ["O", 0.7894, 0.8063, 0.5522], ["O", 0.9717, 0.3828, 0.7027], ["O", 0.788, 0.2575, 0.2726], ["O", 0.0054, 0.201, 0.4722], ["O", 0.2129, 0.4917, 0.0173], ["O", 0.079, 0.7763, 0.0587], ["Sc", 0.9691, 0.1911, 0.6516], ["Sc", 0.2122, 0.6543, 0.1181], ["Sc", 0.7007, 0.096, 0.317], ["Sc", 0.244, 0.4902, 0.3515], ["O", 0.4213, 0.7167, 0.461], ["O", 0.3739, 0.8576, 0.7468], ["O", 0.1541, 0.0913, 0.3172], ["O", 0.2859, 0.2459, 0.9824], ["O", 0.924, 0.0018, 0.5868], ["O", 0.5915, 0.4044, 0.2979], ["O", 0.3247, 0.9685, 0.4794], ["O", 0.3674, 0.5548, 0.2105], ["O", 0.2783, 0.3176, 0.2527], ["Sc", 0.4393, 0.2678, 0.8503], ["Sc", 0.7174, 0.7729, 0.3788], ["Sc", 0.5104, 0.5827, 0.3461], ["Sc", 0.7146, 0.7807, 0.865], ["O", 0.6997, 0.9523, 0.7974], ["O", 0.7717, 0.4754, 0.1604], ["O", 0.6602, 0.1451, 0.5217], ["O", 0.0714, 0.0356, 0.0965], ["O", 0.559, 0.1471, 0.9071], ["O", 0.3793, 0.1189, 0.7508], ["Sc", 0.2549, 0.7962, 0.4347], ["Sc", 0.376, 0.3909, 0.5992], ["O", 0.1928, 0.0142, 0.8464], ["O", 0.0309, 0.2839, 0.1465], ["Sc", 0.1918, 0.2091, 0.462], ["Y", 0.7775, 0.5939, 0.6183], ["Sc", 0.1959, 0.2068, 0.8193], ["Sc", 0.9991, 0.0251, 0.4075], ["O", 0.7984, 0.1936, 0.7518], ["O", 0.5216, 0.3496, 0.7062], ["O", 0.6155, 0.6558, 0.9714], ["O", 0.8565, 0.7414, 0.2566]]}, "run_times": ["r²SCAN and HSE06 on the channel's crystal in our DFT code (4 atoms): 11 s on 16 vCPUs (Intel Xeon).", "melt and quench of the insulator on the channel with PET-MAD, 10 runs (287 atoms): 735 to 1,824 s each on 16 vCPUs (AMD EPYC, Intel Xeon).", "r²SCAN relaxation of the stack in our DFT code, 10 runs (377 atoms): 282 to 968 s each on 16 vCPUs (AMD EPYC, Intel Xeon).", "melt, quench and vibrations of the glass with PET-MAD, on its energy's gradient, 6 runs (105 atoms): 3,135 to 3,228 s each on 4 vCPUs (AMD EPYC).", "r²SCAN relaxation of the glass in our DFT code, 6 runs (105 atoms): 88 to 279 s each on 16 vCPUs (AMD EPYC, Intel Xeon).", "levels of the glass in our DFT code, once with HSE06 and twice with dielectric-dependent PBE0, 6 runs (105 atoms): 255 to 567 s each on 16 vCPUs (AMD EPYC, Intel Xeon)."]}